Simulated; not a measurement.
{"film": "porous organosilicate glass (SiCOH) with two methyl groups to three Si", "guest": "W", "charge": "0", "method": "Plane-wave PAW DFT in our DFT code, at Γ, in fixed periodic cells with one added atom of the guest. Many starts were proposed by a learned potential, and r²SCAN found every structure here, with a cutoff of 330 eV, coarse grids and a held total spin. Energies are single points at those structures, with a free spin and the program's search for lower electronic states, in r²SCAN, r²SCAN+rVV10 and PBEsol at 570 eV, and in HSE06 and DD-PBE0 at 510 eV. (The cutoffs are smooth, and the program's warnings quote their upper ends, 10% higher.) Another method may prefer another site, spin or path than r²SCAN's. DD-PBE0 is PBE0 with 1/ε∞ of exact exchange, here 0.54. A full shell with a wide gap was tested for a magnetic state only in r²SCAN. There is no spin–orbit coupling, and no thermal or zero-point term. A cell's highest filled and lowest empty Kohn–Sham levels are given where they lie at the guest, shifted for its images, which can put them outside the gap.", "cells": "The film is modelled by 5 periodic cells, with no surface, which were chosen from 12 for a low energy and a wide gap. Each was built from chosen groups, with no dangling bond, by Wooten, Winer and Weaire's bond switching on our own rough springs, at a chosen 1.12 g/cm³ and around a pore about 1 nm wide, so its chemistry is assumed, and a deposited film has more defects. The learned potential PET-MAD-S 1.6 then relaxed each, with or without a brief anneal, and kept whichever of 50 or more local disturbances lowered it, and r²SCAN+rVV10 relaxed it to zero stress. This record uses 3 of them.", "check_against_measurements": "This film and charge haven't been checked. In the method's main check, which it missed, singly charged ions' barriers in SiO₂ and As₂Se₃ were about a quarter too low. Six looser comparisons were from 56% too low to 31% too high, and four disputed or doubtful measurements were missed by factors of 2 to 9.", "known_errors": "Cells' barriers scatter by a median 21% of their mean. A missed chain leaves a barrier too high, and a missed site too low. Searched twice as hard from another seed, 11 barriers under 2.8 eV moved by a mean of 7% (37% at worst). Higher ones are usually too high: 11 moved by a mean of 12% (39% at worst), mostly downwards. The RPA, at r²SCAN's structures, differed from 113 full shells' barriers by a mean of 4%, and VASP's r²SCAN from 14 barriers by 1%. In cells four times as large, 9 barriers at charge +1 moved by a mean of 1.4%, and 3 other saddles weren't found again. Real films have rarer and deeper traps, and other defects, than a few small cells do.", "film_alone": {"atoms_in_a_cell": {"Si": 27, "C": 18, "O": 45, "H": 54}, "density_g_per_cm3": 1.29, "r²SCAN_permittivity_at_Γ_as_a_median_of_three_cells": {"static": 2.59, "optical": 1.85}, "gap_at_Γ_eV": {"r²SCAN": 6.39, "r²SCAN+rVV10": 6.26, "PBEsol": 5.65, "HSE06": 7.02, "DD-PBE0": 10.24}}, "definitions": "A cell's barrier is the highest top on the lowest chain of hops found that takes the guest from its lowest site to a site at least 10 Å away, and counts from the lowest site. The search, in r²SCAN, pulled the guest from the low sites in many directions, ran elastic bands between some of them, converged the saddles that mattered, and relaxed to both sides of each. The other methods were run only at the first site and r²SCAN's one or two highest tops, so they can miss their own highest. It's that atom's own barrier, with no field and no other defect. The charge is the whole cell's, and the barrier has no correction for its images. The film's strain energy is that of its atoms as they stand, with the guest taken away, over the untouched film. Its lasting change compares the last site with the first, each emptied and relaxed. Two of the film's atoms count as bonded up to 0.33 Å over their covalent radii's sum, unless both are Si, Ge, B or P and they share two or more N, O or C neighbours. A bond is listed as broken or made only if their distance also changes by over 0.5 Å, and a metal's contacts with metals, Si or Ge aren't listed.", "this_charge's_mean_energy_over_the_stablest_at_mid-gap_eV": {"r²SCAN": 0.0, "HSE06": 0.0}, "mean_barrier_eV": {"r²SCAN": 4.89, "r²SCAN+rVV10": 4.83, "PBEsol": 4.73, "HSE06": 4.98, "DD-PBE0": 5.03}, "methods_spread_percent_of_r²SCAN's": 6, "methods_agree_on_the_cells'_order": true, "rates": {"about": "log₁₀ of the rate a second of such a move, from each method's mean barrier, with an assumed prefactor of 10¹³ a second, no field, and the film and the charge unchanged. An error of 0.2 eV is 1.5 powers of ten at 400 °C.", "100 °C": {"r²SCAN": -53.0, "r²SCAN+rVV10": -52.2, "PBEsol": -50.9, "HSE06": -54.3, "DD-PBE0": -54.9, "r²SCAN's_slowest_and_fastest_cells": [-72.0, -41.5]}, "400 °C": {"r²SCAN": -23.6, "r²SCAN+rVV10": -23.2, "PBEsol": -22.4, "HSE06": -24.3, "DD-PBE0": -24.7, "r²SCAN's_slowest_and_fastest_cells": [-34.1, -17.2]}}, "by_cell": {"cell 1": {"search": "121 pulls (33 of them drawing together atoms of the film that had lost a bond) and 3 bands met 137 sites and 3 converged saddles, in 9,355 force calls, of which the last 7,425 gained little or nothing.", "barrier_eV": {"r²SCAN+rVV10": 6.15, "PBEsol": 6.09, "HSE06": 6.59, "DD-PBE0": 6.59}, "r²SCAN": {"lowest_site": {"film's_bonds_changed": {"broken": {"C–H": 2}}, "neighbours_Å": "H 1.69, H 1.69, C 2.09, C 2.10", "guest's_Bader_charge_e": 1.6, "cell's_moment_μB": 2.0, "guest's_Hirshfeld_moment_μB": 1.76, "highest_filled_level": {"over_the_film's_valence_edge_eV": 2.68, "share_on_the_guest": 0.61}, "lowest_empty_level": {"over_the_film's_valence_edge_eV": 4.91, "share_on_the_guest": 0.58}, "film's_strain_energy_eV": 9.91, "atoms_within_3.6_Å_of_the_guest_xyz": "H 0.74 0.69 1.36; H 1.22 -0.01 -1.17; C -1.33 1.44 -0.73; C -0.36 -1.99 0.54; H -0.65 2.28 -0.50; H 0.62 -2.12 1.05; H -1.43 1.39 -1.82; H -1.12 -2.07 1.33; H -1.37 -0.34 3.08; Si -2.99 1.74 0.00; Si -0.53 -3.38 -0.67"}, "highest_top": {"distance_from_the_lowest_site_Å": 8.1, "film's_bonds_changed_since_then": "none", "neighbours_Å": "H 1.67, H 1.71, H 2.08, H 2.16, H 2.16, O 2.63, C 2.91", "guest's_Bader_charge_e": 1.31, "cell's_moment_μB": 2.0, "guest's_Hirshfeld_moment_μB": 2.55, "highest_filled_level": {"over_the_film's_valence_edge_eV": 2.65, "share_on_the_guest": 0.49}, "lowest_empty_level": {"over_the_film's_valence_edge_eV": 4.32, "share_on_the_guest": 0.06}, "film's_strain_energy_eV": 11.73, "atoms_within_3.6_Å_of_the_guest_xyz": "H 1.31 0.63 -0.83; H 0.98 -1.35 0.34; H -0.38 -1.57 -1.31; H -1.64 -0.98 1.02; H 0.07 0.02 -2.16; C -0.50 -0.93 -2.23; C -1.87 -0.21 1.80; O -1.60 2.09 0.10; H -1.05 -0.10 2.51; C 0.35 2.26 1.80; Si -2.62 1.38 1.19; H -0.12 1.85 2.69; H 0.06 -1.49 -2.98; Si -0.64 3.37 0.76; H -0.63 -2.83 2.02; H 1.37 2.57 2.01; O -3.24 -0.48 -1.46; H 3.50 0.31 -0.76"}, "hops": [{"top_eV": 3.08, "top_is": "the highest point of a pull or a band, as no saddle converged", "neighbours_at_the_top_Å": "H 1.70, H 1.71, C 2.08, O 2.81", "next_site_eV": 2.65, "neighbours_there_Å": "H 1.70, H 1.70, C 2.12, H 2.41", "guest_moves_Å": 4.1, "film's_largest_move_Å": 5.2, "lesser_sites_passed": 1}, {"top_eV": 5.7, "top_is": "the highest point of a pull or a band, as no saddle converged", "neighbours_at_the_top_Å": "H 1.71, H 1.72, H 2.24, H 2.34, H 2.40, H 2.40", "next_site_eV": 2.52, "neighbours_there_Å": "H 1.70, H 1.72, C 2.17, O 2.49, O 2.58", "guest_moves_Å": 3.0, "film's_largest_move_Å": 3.3, "lesser_sites_passed": 2}, {"top_is": "the highest point of a pull or a band, as no saddle converged", "neighbours_at_the_top_Å": "H 1.67, H 1.71, H 2.08, H 2.16, H 2.16, O 2.63, C 2.91", "next_site_eV": 2.81, "neighbours_there_Å": "H 1.70, H 1.71, C 2.09, H 2.45", "guest_moves_Å": 6.3, "film's_largest_move_Å": 6.9, "lesser_sites_passed": 1}], "film's_bonds_changed_at_the_end": "none", "lasting_change_in_the_film_eV": 2.14}}, "cell 2": {"search": "153 pulls (47 of them drawing together atoms of the film that had lost a bond) and 2 bands met 141 sites and 6 converged saddles, in 11,498 force calls, of which the last 8,555 gained little or nothing.", "barrier_eV": {"r²SCAN": 4.34, "r²SCAN+rVV10": 4.38, "PBEsol": 4.5, "HSE06": 4.32, "DD-PBE0": 4.45}, "r²SCAN": {"lowest_site": {"film's_bonds_changed": {"broken": {"C–H": 3}}, "neighbours_Å": "H 1.69, H 1.69, H 1.70, C 1.85, C 2.19, O 2.25", "guest's_Bader_charge_e": 1.84, "cell's_moment_μB": 0, "highest_filled_level": {"over_the_film's_valence_edge_eV": 1.47, "share_on_the_guest": 0.18}, "lowest_empty_level": {"over_the_film's_valence_edge_eV": 4.86, "share_on_the_guest": 0.45}, "film's_strain_energy_eV": 12.98, "atoms_within_3.6_Å_of_the_guest_xyz": "H 0.77 0.80 -1.27; H -0.79 1.23 -0.84; H 1.69 0.01 0.09; C -0.58 -1.50 -0.91; C -1.36 0.85 1.49; O 0.39 -0.99 1.99; H -1.62 -1.64 -1.22; H -2.38 0.56 1.23; H -1.34 1.94 1.55; Si -0.68 -0.07 2.90; Si 0.45 -3.02 -0.78; Si 1.59 -2.16 1.96; O 1.23 -3.07 0.67; H -2.79 1.44 -1.26"}, "highest_top": {"distance_from_the_lowest_site_Å": 4.8, "film's_bonds_changed_since_then": {"broken": {"Si–C": 1}, "made": {"C–H": 1}}, "neighbours_Å": "H 1.68, H 1.73, C 1.73, H 1.95", "guest's_Bader_charge_e": 1.44, "cell's_moment_μB": 2.0, "guest's_Hirshfeld_moment_μB": 0.83, "highest_filled_level": {"over_the_film's_valence_edge_eV": 3.44, "share_on_the_guest": 0.52}, "film's_strain_energy_eV": 14.34, "atoms_within_3.6_Å_of_the_guest_xyz": "H 0.40 1.40 -0.84; H -1.26 0.13 1.17; C 1.36 0.13 1.05; H 0.85 -0.40 -1.70; C 0.45 -1.48 -1.73; H -0.62 -1.49 -2.03; H -2.28 1.52 -0.24; H 2.24 0.30 1.70; Si 1.07 -2.99 -0.78; H 0.95 -1.67 -2.70; O -0.02 -3.54 0.27; H -1.69 2.88 -1.21; H -2.16 -2.83 -0.07; C -2.58 2.33 -0.91"}, "hops": [{"top_eV": 1.16, "neighbours_at_the_top_Å": "H 1.68, H 1.69, H 1.72, C 1.85, C 2.05", "next_site_eV": 0.77, "neighbours_there_Å": "H 1.66, H 1.71, H 1.72, C 1.85, C 2.12, O 2.44", "guest_moves_Å": 2.0, "film's_largest_move_Å": 3.6, "lesser_sites_passed": 1}, {"top_eV": 3.88, "top_is": "the highest point of a pull or a band, as no saddle converged", "neighbours_at_the_top_Å": "H 1.67, H 1.70, H 1.70, C 1.81, H 1.95, O 2.14, O 2.66", "next_site_eV": 0.33, "neighbours_there_Å": "H 1.67, H 1.69, H 1.72, C 1.85, C 2.23, O 2.36", "guest_moves_Å": 0.5, "film's_largest_move_Å": 3.2, "lesser_sites_passed": 2}, {"top_eV": 3.43, "top_is": "the highest point of a pull or a band, as no saddle converged", "neighbours_at_the_top_Å": "H 1.68, H 1.70, H 1.71, C 1.85, O 2.12, H 2.47", "next_site_eV": 0.32, "neighbours_there_Å": "H 1.67, H 1.69, C 1.76, H 2.34, O 2.38, O 2.44", "guest_moves_Å": 1.5, "film's_largest_move_Å": 2.8, "lesser_sites_passed": 2}, {"top_eV": 1.02, "neighbours_at_the_top_Å": "H 1.68, H 1.68, C 1.75, H 2.21, H 2.21, Si 2.43, O 2.84", "next_site_eV": 0.7, "neighbours_there_Å": "H 1.69, H 1.71, C 1.75, H 2.09, O 2.32, H 2.33, Si 2.47", "guest_moves_Å": 2.6, "film's_largest_move_Å": 3.4, "lesser_sites_passed": 1}, {"top_eV": 4.34, "top_is": "the highest point of a pull or a band, as no saddle converged", "neighbours_at_the_top_Å": "H 1.68, H 1.73, C 1.73, H 1.95", "next_site_eV": 3.29, "neighbours_there_Å": "H 1.71, H 1.71, C 1.73, O 2.27, O 2.30", "guest_moves_Å": 6.9, "film's_largest_move_Å": 9.1, "lesser_sites_passed": 2}, {"top_eV": 3.9, "neighbours_at_the_top_Å": "H 1.69, H 1.69, C 1.73, O 2.18, O 2.85", "next_site_eV": 3.61, "neighbours_there_Å": "H 1.71, H 1.71, C 1.73, O 2.25, O 2.35", "guest_moves_Å": 2.3, "film's_largest_move_Å": 3.1}], "film's_bonds_changed_at_the_end": {"broken": {"Si–C": 1}, "made": {"C–H": 1}}, "lasting_change_in_the_film_eV": -1.25}}, "cell 3": {"search": "641 pulls (284 of them drawing together atoms of the film that had lost a bond) and 12 bands met 519 sites and 12 converged saddles, in 51,855 force calls, of which the last 14,875 gained little or nothing.", "barrier_eV": {"r²SCAN": 4.04, "r²SCAN+rVV10": 3.95, "PBEsol": 3.61, "HSE06": 4.03, "DD-PBE0": 4.05}, "r²SCAN": {"lowest_site": {"film's_bonds_changed": {"broken": {"C–H": 6}, "made": {"C–H": 3}}, "neighbours_Å": "H 1.68, H 1.69, H 1.70, C 1.85, C 2.17, O 2.35", "guest's_Bader_charge_e": 1.84, "cell's_moment_μB": 0, "highest_filled_level": {"over_the_film's_valence_edge_eV": 1.34, "share_on_the_guest": 0.22}, "lowest_empty_level": {"over_the_film's_valence_edge_eV": 5.21, "share_on_the_guest": 0.47}, "film's_strain_energy_eV": 12.76, "atoms_within_3.6_Å_of_the_guest_xyz": "H -0.90 1.03 0.97; H -0.22 1.61 -0.47; H -0.43 -0.63 1.51; C -1.20 -0.74 -1.19; C 2.04 0.48 -0.55; H -2.04 -0.57 -0.47; O 1.34 -1.94 0.06; H 2.50 0.92 0.34; H 2.13 1.20 -1.37; Si 2.54 -1.22 -0.87; H 0.68 0.88 3.15; Si -1.43 -1.68 -2.74; H -0.04 1.75 -3.07"}, "highest_top": {"distance_from_the_lowest_site_Å": 8.1, "film's_bonds_changed_since_then": {"broken": {"Si–C": 1, "C–H": 4}, "made": {"Si–C": 1, "C–H": 6}}, "neighbours_Å": "H 1.70, C 2.04, H 2.09, H 2.09, O 2.21, O 2.25, Si 2.52", "guest's_Bader_charge_e": 1.14, "cell's_moment_μB": 0.0, "guest's_Hirshfeld_moment_μB": 0.03, "highest_filled_level": {"over_the_film's_valence_edge_eV": 3.09, "share_on_the_guest": 0.54}, "lowest_empty_level": {"over_the_film's_valence_edge_eV": 4.63, "share_on_the_guest": 0.59}, "film's_strain_energy_eV": 8.52, "atoms_within_3.6_Å_of_the_guest_xyz": "H 0.91 1.43 0.12; C -0.85 0.97 -1.58; H -1.68 0.96 -0.77; H -1.41 -1.21 0.97; O -0.04 -1.60 -1.52; O 1.23 -0.57 1.79; Si 1.75 -1.49 -1.03; C -0.95 -2.20 1.30; Si 0.89 -2.20 1.37; H -0.68 2.02 -1.79; H -1.27 0.45 -2.44; H -2.96 -1.17 -0.41; O 1.72 -2.76 0.09; O -0.29 1.04 3.13; H -1.37 -2.95 0.63; H 3.31 -0.10 0.42; Si 1.19 0.38 3.15; C 3.42 -0.59 -0.55; H -1.38 -2.30 2.29"}, "hops": [{"top_eV": 3.64, "top_is": "the highest point of a pull or a band, as no saddle converged", "neighbours_at_the_top_Å": "H 1.72, H 1.85, C 1.93, O 2.59", "next_site_eV": 1.14, "neighbours_there_Å": "H 1.66, O 1.81, C 2.19, O 2.44, Si 2.45", "guest_moves_Å": 4.6, "film's_largest_move_Å": 4.0, "lesser_sites_passed": 4}, {"top_eV": 3.38, "top_is": "the highest point of a pull or a band, as no saddle converged", "neighbours_at_the_top_Å": "H 1.69, H 1.99, C 2.03, H 2.29, O 2.33, O 2.40, Si 2.60", "next_site_eV": 0.91, "neighbours_there_Å": "H 1.69, H 1.70, C 2.03, C 2.09, O 2.54", "guest_moves_Å": 1.8, "film's_largest_move_Å": 4.0, "lesser_sites_passed": 3}, {"top_eV": 3.71, "top_is": "the highest point of a pull or a band, as no saddle converged", "neighbours_at_the_top_Å": "H 1.63, H 1.68, O 2.17, C 2.22, C 2.25, O 2.44, O 2.77", "next_site_eV": 1.05, "neighbours_there_Å": "H 1.68, H 1.69, C 1.87, O 1.87, Si 2.51", "guest_moves_Å": 4.2, "film's_largest_move_Å": 6.9, "lesser_sites_passed": 9}, {"top_eV": 3.58, "top_is": "the highest point of a pull or a band, as no saddle converged", "neighbours_at_the_top_Å": "H 1.66, H 1.70, C 1.94, O 2.34", "next_site_eV": 0.92, "neighbours_there_Å": "H 1.67, H 1.69, C 1.89, C 2.10, Si 2.46, O 2.71", "guest_moves_Å": 1.2, "film's_largest_move_Å": 3.0, "lesser_sites_passed": 1}, {"top_eV": 4.04, "top_is": "the highest point of a pull or a band, as no saddle converged", "neighbours_at_the_top_Å": "H 1.70, C 2.04, H 2.09, H 2.09, O 2.21, O 2.25, Si 2.52", "next_site_eV": 0.5, "neighbours_there_Å": "H 1.68, H 1.68, H 1.69, O 1.81, C 2.16, C 2.17", "guest_moves_Å": 4.4, "film's_largest_move_Å": 5.3, "lesser_sites_passed": 8}, {"top_eV": 2.97, "top_is": "the highest point of a pull or a band, as no saddle converged", "neighbours_at_the_top_Å": "H 1.68, H 1.69, H 1.69, O 1.82, C 2.02", "next_site_eV": 0.47, "neighbours_there_Å": "H 1.69, H 1.69, H 1.69, O 1.84, C 1.86", "guest_moves_Å": 1.2, "film's_largest_move_Å": 1.8}], "film's_bonds_changed_at_the_end": {"broken": {"Si–O": 1, "C–H": 7}, "made": {"Si–C": 1, "C–H": 7}}, "lasting_change_in_the_film_eV": -0.21}}}, "doubts": ["Some of these results are doubtful; see the notes after them."], "notes_on_the_results": {"doubts": ["The highest top in cell 1 is the highest point of a pull or a band, as no saddle converged, so it's rough.", "In cell 1 the guest leaves the film damaged, so a lower way probably exists, which may be a collective one.", "At the highest top in cell 2, in r²SCAN, r²SCAN+rVV10, PBEsol, HSE06 and DD-PBE0, much of the spin lies in the film, away from the guest.", "At the highest top in cell 2, the state in r²SCAN, r²SCAN+rVV10, PBEsol, HSE06 and DD-PBE0 has a moment of about 2 μB, but the structure was found with 0.", "The highest top in cell 2 is the highest point of a pull or a band, as no saddle converged, so it's rough.", "In cell 2 the single points put the barrier far from the search's own, so an electronic state probably differs.", "The highest top in cell 3 is the highest point of a pull or a band, as no saddle converged, so it's rough.", "In cell 3 the single points put the barrier far from the search's own, so an electronic state probably differs.", "In the single step over the highest top in cell 3, one of the film's atoms moves 2.0 Å, and the guest only 0.3 Å. That may be what frees the guest, or a lower chain may avoid it."]}, "run_times": ["further relaxations at one charge, in r²SCAN at the searches' cutoff, in our DFT code, 3 runs (145 atoms): 187 to 383 s each on one H100.", "a stretch of the search for hops, in r²SCAN at the searches' cutoff, in our DFT code, 8 runs (145 atoms): 412 to 4,223 s each on one H100.", "searches for saddles and their ends with a learned potential, and not DFT, 6 runs (145 atoms): 428 to 795 s each on one shared H100.", "single points in r²SCAN, with the search for lower states, in our DFT code, 11 runs (144 to 145 atoms): 124 to 3,223 s each on 8 vCPUs (AMD EPYC 9755).", "single points in r²SCAN, then r²SCAN+rVV10, then PBEsol, with the search for lower states, in our DFT code, 6 runs (145 atoms): 291 to 1,027 s each on 8 vCPUs (AMD EPYC 9755).", "single points in HSE06, then DD-PBE0, with the search for lower states, in our DFT code, 6 runs (145 atoms): 35 to 110 s each on one H100.", "relaxations of the film with the guest taken out, in r²SCAN at the searches' cutoff, in our DFT code, 3 runs (144 atoms): 853 to 1,462 s each on 4 vCPUs (AMD EPYC 9755)."]}